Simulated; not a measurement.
{"formula": "La2RuAu3Al4", "space_group": "P-4m2", "property": "Mössbauer parameters", "of": {"nucleus": "99Ru"}, "method": {"name": "r²SCAN", "program": "dft", "known_error": "In our tests its isomer shifts missed 11 measured ones by 0.06 mm/s on average, of a range of 1.9."}, "notes": ["The parameters are for atoms at rest. Velocities are for the γ ray of 89.4 keV. The coupling is eQVzz, for the excited level's tabulated quadrupole moment Q of +231 mb (Stone, IAEA, INDC(NDS)-0833, 2021).", "The isomer shift is against Ru metal, from the density at the nucleus by a straight line that is fitted to the measured shifts of 11 sites. Four of those are complex ions, which we calculated in salts of our own choice. We haven't compared this nucleus's calculated couplings with measured ones.", "Spin–orbit coupling is left out, which can move the gradients at and beside Au. In our tests it moved some heavy elements' by next to nothing, and Bi's in Bi₂Se₃ by over half."], "structure": {"cell": {"a": 4.357, "c": 10.611}, "sites": [["La", "2g", 0, 0.5, 0.247], ["Ru", "1a", 0, 0, 0], ["Au", "1b", 0.5, 0.5, 0], ["Au", "2g", 0, 0.5, 0.6343], ["Al", "1c", 0.5, 0.5, 0.5], ["Al", "1d", 0, 0, 0.5], ["Al", "2g", 0, 0.5, 0.8776]], "relaxed_in": "r²SCAN", "starting_structure": "a calculated one from the Alexandria database"}, "values": {"sites": {"Ru": {"isomer_shift_mm_per_s": -0.4, "quadrupole_coupling_mm_per_s": -0.08, "Vzz_1e21_V_per_m2": -0.99, "asymmetry": 0, "Vzz_axis": "along c"}}}, "ground_state": {"method": "r²SCAN", "program": "dft", "energy_above_hull_meV_per_atom": 65, "magnetic_order": "none"}, "notes_on_the_results": {"notes": ["By Löwdin's projections, Ru's d orbitals hold 7.61 electrons, and dxy + dx²−y² − (dxz + dyz)/2 − dz² is −0.18, with z along the axis of Vzz. These counts move charge from anions to cations, so they compare only between sites with like neighbours, and to about 0.03 electron. A positive imbalance makes Vzz more positive, but uneven p orbitals, which aren't counted, often outweigh it."]}, "run_times": {"this_property": ["r²SCAN single point with electric field gradients, 2 runs (10 atoms): 16 s (968 k-points) and 25 s (1,960 k-points) on 16 vCPUs (AMD EPYC).", "r²SCAN single point (10 atoms, 432 k-points): 28 s on 4 vCPUs (AMD EPYC).", "Together these used 13 vCPU-minutes."]}}